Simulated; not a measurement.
{"formula": "Tl3Pb2TaS6", "space_group": "C2/m", "property": "effective masses", "method": {"name": "r²SCAN+rVV10 without spin–orbit coupling or phonons, as the bare bands' conductivity masses, averaged over each edge's carriers at 300 K", "program": "The DFT code and BoltzTraP2 26.3.1", "known_error": "Without spin–orbit coupling, masses in compounds of Tl, Pb, Bi, Po or At can be far off, and in our tests on two lead chalcogenides were about four times the measured ones or more."}, "notes": ["A carrier's mass is the harmonic mean over directions.", "The distance to the next band is the least at one k-point, among the states within 0.1 eV of the edge.", "Spin–orbit coupling on its heavy atoms can change the masses markedly.", "Coordinates of k are in the reciprocal axes of the conventional cell.", "The remaining notes are on the crystal's structure and ground state.", "Without spin–orbit coupling, the gap in r²SCAN+rVV10 of a compound of Pb, Bi or Po can be far wider than the real one, as it is in PbTe and Bi₂Te₃.", "With spin–orbit coupling a gap in r²SCAN+rVV10 is usually too narrow, so it needn't be nearer the real one than the gap without."], "structure": {"cell": {"a": 7.106, "b": 12.082, "c": 7.463, "beta": 107.51}, "sites": [["Tl", "2a", 0, 0, 0], ["Tl", "4g", 0, 0.3274, 0], ["Pb", "4h", 0, 0.1661, 0.5], ["Ta", "2d", 0, 0.5, 0.5], ["S", "4i", 0.2858, 0, 0.7123], ["S", "8j", 0.2089, 0.3563, 0.6981]], "relaxed_in": "r²SCAN+rVV10", "starting_structure": "a calculated one from the Alexandria database"}, "values": {"electron_mass_mₑ": 1.3, "electron_masses_by_direction_mₑ": {"at 4° from a": 1.0, "along b": 1.1, "at 4° from the normal to the ab plane": 2.2}, "electron_density_of_states_mass_mₑ": 3.1, "effective_density_of_conduction_states_at_300_K_per_cm3": 1.4e+20, "conduction_bottom_at": "zone-boundary point k = (0, 1, 0.5)", "distance_to_the_next_conduction_band_eV": 0.11, "hole_mass_mₑ": 0.34, "hole_masses_by_direction_mₑ": {"at 10° from [101]": 0.24, "along b": 0.37, "at 13° from [10−1]": 0.51}, "hole_density_of_states_mass_mₑ": 0.54, "effective_density_of_valence_states_at_300_K_per_cm3": 1e+19, "valence_top_at": "zone-boundary point k = (0, 0, 0.5)", "distance_to_the_next_valence_band_eV": 0.4}, "ground_state": {"method": "r²SCAN+rVV10", "program": "dft", "energy_above_hull_meV_per_atom": 3, "magnetic_order": "none"}, "run_times": {"this_property": ["r²SCAN+rVV10 single point with band energies, 6 runs (12 atoms, 30 k-points): from 8 s (bands at 55 k-points) to 43 s (bands at 320 k-points) on 16 vCPUs, summing to 2.2 min.", "BoltzTraP2, band interpolation and Boltzmann transport (12 atoms, 5 bands, 731 irreducible k-points): 23 s on 4 vCPUs (Intel Xeon).", "Together these used 36 vCPU-minutes."]}}